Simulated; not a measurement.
{"formula": "HgGa2Se4", "space_group": "I-4", "property": "orbital make-up of the electronic states", "method": {"name": "r²SCAN+rVV10, with Löwdin's projections of the states", "program": "our DFT code", "known_error": "In our tests on 61 crystals, our DFT code and VASP agreed within 0.05 eV on a centre and 1 point on a share nine times in ten, but another choice of orbitals often changes a share by 10 to 60% of itself, and typically moves a centre by 0.1 eV, or by 0.3 for an early metal's d and 0.7 for a metal's p."}, "notes": ["Our DFT code projects the states on free atoms' orbitals, made orthogonal by Löwdin's method, and our own script averages over energy, so counts and shares are approximate.", "A shell's centre is the mean energy of the middle 80% of its filled states, over all its element's atoms, and its marks are the means around their 10% and 90% points. Its count includes its share of the bonds, so a formally empty shell has one too.", "Energies are from the valence-band top, and states are counted down to −17 eV. A shell may have gaps between its marks, so its centre is a mean and needn't be a level. Weight in a distant band can pull a mark far out, and the centre too.", "The shares of the highest filled and the lowest empty state are means over any states that are degenerate with them. Those within 0.3 eV can differ, since a flatter band nearby can outweigh that state.", "These states are calculated without spin–orbit coupling, which would split Hg 5d and Se 4p.", "The remaining notes are on the crystal's structure and ground state.", "The gap in r²SCAN+rVV10 is typically 20 to 30% too narrow, by our tests.", "With spin–orbit coupling a gap in r²SCAN+rVV10 is usually too narrow, so it needn't be nearer the real one than the gap without."], "caution": "Some of these results are doubtful; see the notes after them.", "values": {"filled_shells": {"Hg 5d": {"electrons_per_atom": 10.0, "centre_eV": -6.34, "lower_mark_eV": -6.7, "upper_mark_eV": -5.0}, "Ga 4s": {"electrons_per_atom": 1.0, "centre_eV": -7.05, "lower_mark_eV": -13.3, "upper_mark_eV": -4.1}, "Ga 4p": {"electrons_per_atom": 1.7, "centre_eV": null, "lower_mark_eV": null, "upper_mark_eV": -1.5}, "Se 4p": {"electrons_per_atom": 4.5, "centre_eV": -2.3, "lower_mark_eV": -5.8, "upper_mark_eV": -0.5}}, "shares_within_0.3_eV_of_the_valence_band_top_percent": {"Se 4p": 90, "Hg 5d": 3, "Ga 4p": 2, "the rest": 4}, "shares_within_0.3_eV_of_the_conduction_band_bottom_percent": {"Se 4p": 33, "Ga 4s": 19, "Ga 4p": 1, "the rest": 47}, "shares_of_the_highest_filled_state_percent": {"Se 4p": 92, "Hg 5d": 4, "Ga 4p": 1, "the rest": 3}, "shares_of_the_lowest_empty_state_percent": {"Se 4p": 29, "Ga 4s": 21, "the rest": 50}}, "structure": {"cell": {"a": 5.756, "c": 10.782}, "sites": [["Hg", "2a", 0, 0, 0], ["Ga", "2b", 0, 0, 0.5], ["Ga", "2c", 0, 0.5, 0.25], ["Se", "8g", 0.2227, 0.24, 0.64]], "relaxed_in": "r²SCAN+rVV10", "starting_structure": "a calculated one from the Materials Project"}, "ground_state": {"method": "r²SCAN+rVV10", "program": "our DFT code", "energy_above_hull_meV_per_atom": 0, "magnetic_order": "none"}, "notes_on_the_results": {"notes": ["Part of Ga 4p lies far down, among the s bands, which pull its lower mark down to −12.8 eV, and can pull its centre too, which comes out at −5.46 eV, so neither is given as a value.", "The rest of the states lies in shells that aren't named, such as most elements' outer s, or in no orbital, as between the atoms. At the conduction-band bottom it is so large that the named shells are a poor description. Most metals' empty p shells aren't projected on, so their neighbours' counts and shares take in part of that weight."]}, "run_times": {"this_property": ["Our DFT code, r²SCAN+rVV10 single point with density of states (7 atoms, 5×5×5 k-mesh, 11×11×11 k-mesh for the density of states): 20 s on 16 vCPUs (AMD EPYC)."]}}